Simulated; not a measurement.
{"formula": "Ba4GdCo3O12", "space_group": "Cm", "property": "band gap", "method": {"name": "HSE06, without phonons or spin–orbit coupling", "program": "dft", "known_error": "In our tests on 44 magnetic insulators of 3d metals, HSE06 missed the measured gap, mostly an edge of absorption, by 0.7 eV on average, and was usually too wide."}, "notes": ["The least direct gap is taken within one spin.", "HSE06's band edges were sought on its k-mesh, at points where the ground state's bands lie at or near their edges, and where its own levels pointed to a narrower gap. So a place that symmetry doesn't fix is usually taken from those bands, and is only rough.", "HSE06 can hold up moments and open a false gap in a compound that is really a metal, as many with one d electron or a mixed valence are.", "HSE06 with spin–orbit coupling isn't set up here for magnets.", "Coordinates of k are in the reciprocal axes of the conventional cell.", "The remaining notes are on the crystal's structure and ground state.", "r²SCAN+U can choose the wrong magnetic order, or give one to a crystal that really has none.", "With a U, an order of the d orbitals can distort a crystal far more than it really does."], "caution": "The crystal's structure or ground state is in some doubt; see the notes after the results.", "values": {"band_gap_eV": 1.77, "gap_type": "between opposite spins", "valence_top_at": "Γ", "conduction_bottom_at": "zone-boundary point k = (1, 0, −0.5)", "least_direct_gap_eV": 1.93, "least_direct_gap_at": "near k = (0.67, 0, −0.5)", "band_gap_with_spin_orbit_eV": null, "sizes_of_the_largest_moments_within_atomic_spheres_μB": {"Gd": 6.8, "Co": 1.65, "O": 0.12}}, "structure": {"cell": {"a": 9.995, "b": 5.773, "c": 10.057, "beta": 109.35}, "sites": [["Ba", "2a", 0, 0, 0], ["Ba", "2a", 0.1491, 0, 0.4536], ["Ba", "2a", 0.4105, 0, 0.2325], ["Ba", "2a", 0.5666, 0, 0.7053], ["Gd", "2a", 0.2811, 0, 0.8492], ["Co", "2a", 0.6956, 0, 0.0852], ["Co", "2a", 0.7801, 0, 0.3443], ["Co", "2a", 0.8647, 0, 0.6063], ["O", "2a", 0.0524, 0, 0.7099], ["O", "2a", 0.5058, 0, 0.9818], ["O", "2a", 0.677, 0, 0.4741], ["O", "2a", 0.8859, 0, 0.2194], ["O", "4b", 0.1681, 0.2827, 0.2217], ["O", "4b", 0.2371, 0.2701, 0.9796], ["O", "4b", 0.3252, 0.2663, 0.7038], ["O", "4b", 0.3935, 0.2859, 0.4708]], "relaxed_in": "r²SCAN+U (U = 2.3 eV on Co)", "starting_structure": "a guess, made by putting other elements into another crystal's structure, and relaxing or resizing it with learned potentials"}, "ground_state": {"method": "r²SCAN+U", "program": "dft", "energy_above_hull_meV_per_atom": 21, "band_gap_eV": 0.59, "magnetic_order": "ferrimagnetic", "kind_of_order_is_decided_in_this_method": false}, "notes_on_the_results": {"notes": ["The valence top is in the minority spin, and the conduction bottom in the other.", "The remaining notes are on the crystal's structure and ground state.", "The crystal's structure is within 0.1 Å of space group R3m.", "The crystal's relaxation began in space group R-3m with 20 atoms in the primitive cell, and didn't keep that symmetry.", "The magnetic order is undecided, since the order that was lowest in rougher runs has no final run on this structure.", "The pattern of the opposed spins is in doubt, since the order that was lowest in rougher runs seems to lack a change of structure by which the ground state gained.", "Against the structure on which the magnetic orders were first compared, the lowest one's relaxation shifts atoms by up to 0.08 Å."]}, "run_times": {"this_property": ["HSE06 single point with band energies (20 atoms, 30 k-points, bands at 10 k-points, spin-polarised): 3.9 min on 16 vCPUs (Intel Xeon)."]}}